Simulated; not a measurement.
{"title": "A matched pair for the selective deposition of SiO₂: SiH₃(NiPr₂), with no inhibitor, on Cu(111) and on SiO₂", "precursor": "SiH₃(NiPr₂) [(diisopropylamino)silane]", "series": ["Selective deposition: SiH₃(NiPr₂) [(diisopropylamino)silane], with no inhibitor, on two surfaces. The first is each member in turn, and the second is amorphous SiO₂ with 4.1 OH per nm²", "Selective deposition: each precursor, with no inhibitor, on two surfaces. The first is bare Cu(111), and the second is amorphous SiO₂ with 4.1 OH per nm²"], "method": "Plane-wave PAW DFT, on periodic slabs. Learned potentials quenched any glass and proposed the poses and paths, and r²SCAN+rVV10 refined the lowest, so it gives the structures, bond lengths and charges. The other functionals' energies are single points on those structures, with hybrids only where the slab has a gap. A lower pose or path may exist, and only a few sorts of first reaction were searched.", "known_errors": "Such calculations failed our test of whether they predict a measured selectivity. A kinetic rule, which we fixed beforehand, turned their energies into a call of growth on one surface, on the other, or with no selectivity. It was right for 22 of 50 published cases (44%), where always saying “no selectivity” is right for 25. Of the 25 selective cases it got 6 and had 3 backwards, and it called 9 of the other 25 selective. Where all the functionals agreed it was right for 19 of 38. On 24 further cases it got 11, as does that same guess. This tests the slabs, the energies and that rule together, and says nothing of any one energy's accuracy. The simpler comparisons of rates that are given here weren't tested themselves, and neither they nor the methods' agreement should be read as a forecast of whether or where a film grows. Each surface is one small, ideal patch, which is taken to stay as it is. A rate is that of the most reactive site that was found, however scarce, so a face with few such sites can seem as reactive as one with many. Steps, grain boundaries, dirt, later reactions, the precursor's decomposition in the gas and the growth of nuclei are left out, so a ratio of first steps' rates isn't a film's selectivity. This method's transition states missed our check against measurements: r²SCAN+rVV10 put 18 of 19, mostly of small molecules on silicon and metals, lower against the gas than experiments do, and was off by 0.38 eV on average (76% of their mean size, or 3.7 decades in a rate at 250 °C), and rev-vdW-DF2 by 0.30 eV (59%). A second check judged r²SCAN+rVV10's mean errors by pass marks that we fixed beforehand. Its measurements are mostly of small molecules, and its desorptions mostly of weakly bound ones, near 200 K. The 55 free-energy barriers to desorption from metals were 22% off, mostly too high, which passes, but is no better than guessing one value for all (rev-vdW-DF2 was 30% off, mostly too low, and misses). Without Au and Ag r²SCAN+rVV10's error is 32%, which would miss. The 31 on bare oxides and graphite were 18% off, which passes (rev-vdW-DF2 was 29% off, and misses). The 20 prefactors of desorption were 1.5 decades off, mostly too high, which only just passes, but is no better than guessing one value for all. The 16 free-energy barriers to a first reaction on metals were 26% off, mostly too low, which misses (rev-vdW-DF2 was 26% off, mostly too low, and misses). The 14 free-energy barriers to a layer's decomposition on metals were 51% off, mostly too high, which misses, and is no better than guessing one value for all (rev-vdW-DF2 was 50% off, and misses). The worst was four times too high, in a perfect layer that left its fragments no free site, and 3 more layers gave no value. The 10 chances that a precursor reacts at a collision were 4.2 decades off, too high in 8, which misses, and is no better than guessing one value for all (rev-vdW-DF2 was 4.0 decades off, too high in 8, and misses). About half of those references are our estimates from the dose that saturates a face, whereas the calculation is for its best site. The 12 chances that H₂ or CH₄ reacts at a collision with a metal were 1.6 decades off, too high in 12, which passes (rev-vdW-DF2 was 1.0 decades off, too high in 10, and passes). The 43 full layers' densities were 27% off, which misses. On metals the outcome was right for 42 of 43 molecules that react on heating, and 18 of 27 that leave whole, which misses. Another 5 of its slowest cases hadn't ended. No rate was checked for a precursor of Mo, Ru or Hf, on a native oxide, or for any precursor on a layer. The SiO₂ slab isn't in its lowest form. The values here count from the slab as it was prepared, unless they say otherwise.", "definitions": "Energies are electronic ones, in eV, with no zero-point term. A binding energy, a top and a reaction energy count from the surface and the molecule apart, and are negative where they lie lower. A reaction's top is its highest saddle, or what stands in for one, and its products may lie higher still. Its barrier is that top above the whole molecule's bound state, as it's given. No barrier was searched between that state and the gas or a path's start, so the desorption barrier is taken as the binding's size. A reaction's values are those of the site where its path was followed, and its product may lie lower at another. A table of the fastest reaction's rates takes each method's own fastest at each temperature. A star marks what is bound to the surface, and ·H a molecule or ligand that has taken up a hydrogen.", "rates": {"about": "Rates are by transition-state theory, from each named method's energies on r²SCAN+rVV10's structures, with a value for each temperature. The spread is the range of the methods' logarithms. rev-vdW-DF2 and optB88-vdW are close kin, so their agreement shows little. Gases are ideal, with their translation, rigid rotation, symmetry number and spin. Calculated vibrations are r²SCAN+rVV10's harmonic ones, of the whole molecule and of the surface's light atoms that it engages. A small imaginary one counts as real, and any under 50 cm⁻¹ is raised to that. Estimated vibrations come from a rule of ours, which turns a gas's rigid motions into soft vibrations and is fitted to calculated ones, so their prefactors are only typical ones. On 919 calculated states, most of them outside that fit, it misses the free energy's thermal part by 12% on average (about 13-fold in a rate at 280 °C), and by far more with bulky ligands, so it's shifted to match a like calculated state where there is one. Every site is taken to cover 0.2 nm², to match the calculated one, to ignore its neighbours and to trap each molecule that strikes it while it's empty. Desorption follows from that by detailed balance. “At once” marks a constant over kT/h, about 10¹³ s⁻¹, where this theory fails and no spread is given. A reaction's rate is how fast an unreacted site is converted for good, if that were its only reaction. A product can fall back until its by-product leaves, or until a further step uses it up, which is assumed to take a second. Only the time that a site spends unreacted is counted, so a rate can exceed that step's. A reaction with no barrier, whose product lies below the bound molecule, is taken straight from the gas, with no wait as that molecule, so its rate is an upper limit. An H atom that splits off an arriving molecule on a metal is assumed not to return. The rate includes the wait for a molecule, so it can't exceed the collisions, and methods that all reach that limit may still differ on the barrier. Tunnelling, other conformers and a weakly bound molecule's free gliding are left out, so the spread isn't the whole error. These are single steps on an ideal face, and not rates of growth.", "celsius": [150, 250, 350], "pressures_Pa": {"precursor": 10}}, "surfaces": {"Cu(111)": {"is": "bare Cu(111)", "work_function_eV": {"r²SCAN+rVV10": 4.93}}, "SiO₂": {"is": "amorphous SiO₂ with 4.1 OH per nm²", "note": "This is one patch of 1.5 nm² of one glass, whose sites differ from each other and from other patches'. It has strained small rings, and hollows about 5 Å deep.", "its_form_here": "These are the values of another form of the surface, 0.02 eV below the prepared one in r²SCAN+rVV10, to which it relaxed once a molecule was taken off.", "slab's_band_edges_from_the_vacuum_eV": {"r²SCAN+rVV10": {"highest_filled": -7.93, "lowest_empty": -1.73}, "HSE06-D3(BJ)": {"highest_filled": -8.87, "lowest_empty": -1.54}}}}, "precursor_on_the_clean_surfaces": {"Cu(111)": {"cell": "0.88 nm², 64 atoms before the gas, 4×4 k-points and 510 eV", "whole_molecule": {"held_by": "2 bonds between its Si and the face's Cu and 2 bonds between its H and the face's Cu", "shortest_distances_Å": {"its Si to the face's Cu": 2.34, "its H to the face's Cu": 1.61}, "its_most_stretched_bond": "Si–H, by 13%", "bader_charge_of_the_bound_molecule_e": -0.08, "binding_energy_eV": {"r²SCAN+rVV10": -1.24, "rev-vdW-DF2": -0.74, "optB88-vdW": -0.71, "spread": "0.53 eV (43%)"}, "vibrations": "calculated", "desorption": {"log10_prefactor_per_second_at_250_C": 18.7, "log10_rate_constant_per_second": {"r²SCAN+rVV10": [4.0, 6.8, 8.7], "rev-vdW-DF2": [10.0, 11.7, 12.8], "optB88-vdW": [10.2, 11.9, 13.0], "spread": [6.2, 5.1, 4.3]}}}, "fastest_reaction_by_r²SCAN+rVV10_at_250_C": {"equation": "SiH₃(NiPr₂) → SiH₂(NiPr₂)* + H*", "doubts": ["Some of these results are doubtful; see the notes after them."], "sort": "scission of its Si–H bond", "bader_charge_of_the_gas's_atoms_at_its_end_e": -0.22, "reaction_energy_eV": {"r²SCAN+rVV10": -1.7, "rev-vdW-DF2": -1.19, "optB88-vdW": -1.14, "spread": "0.56 eV (33%)"}, "vibrations": "calculated", "notes_on_the_results": {"doubts": ["No barrier was found on the path to its product. By r²SCAN+rVV10 at 250 °C its H could return within a second, so its rate holds only if that H is carried off.", "Its reaction energy is that of a lower form of the product, to which no way was calculated."]}}, "log10_rate_of_the_fastest_reaction_per_site_per_second": {"r²SCAN+rVV10": [4.3, 4.3, 4.3], "rev-vdW-DF2": [4.3, 4.3, 4.3], "optB88-vdW": [4.3, 4.3, 4.3], "spread": [0.0, 0.0, 0.0]}, "other_reactions": [{"equation": "SiH₃(NiPr₂) → C₆H₁₆NSi* + H*, by C–H scission", "r²SCAN+rVV10": {"top_eV": -0.15, "reaction_energy_eV": -0.37}}]}, "SiO₂": {"cell": "1.45 nm², 101 atoms before the gas, 1×1 k-points and 540 eV", "whole_molecule": {"held_by": "1 hydrogen bond between its N and the face's H", "shortest_distances_Å": {"its N to the face's H": 1.6}, "bader_charge_of_the_bound_molecule_e": 0.12, "binding_energy_eV": {"r²SCAN+rVV10": -1.1, "rev-vdW-DF2": -1.06, "optB88-vdW": -1.37, "HSE06-D3(BJ)": -1.13, "ωB97M-V": -1.09, "spread": "0.31 eV (28%)"}, "vibrations": "calculated", "desorption": {"log10_prefactor_per_second_at_250_C": 19.4, "log10_rate_constant_per_second": {"r²SCAN+rVV10": [7.3, 9.7, 11.2], "rev-vdW-DF2": [7.8, 10.0, 11.5], "optB88-vdW": [4.0, 7.0, 9.0], "HSE06-D3(BJ)": [6.9, 9.3, 10.9], "ωB97M-V": [7.4, 9.7, 11.3], "spread": [3.8, 3.0, 2.5]}}}, "fastest_reaction_by_r²SCAN+rVV10_at_250_C": {"equation": "O–H* + SiH₃(NiPr₂) → O–SiH₃* + HNiPr₂", "sort": "exchange of its NiPr₂ with the face's O–H", "lengths_at_its_top_Å": {"O–H, parting": 2.19, "H–N, forming": 1.02, "Si–O, forming": 1.8}, "barrier_eV": {"r²SCAN+rVV10": 0.22, "rev-vdW-DF2": 0.26, "optB88-vdW": 0.29, "HSE06-D3(BJ)": 0.21, "ωB97M-V": 0.2, "spread": "0.09 eV (41%)"}, "top_eV": {"r²SCAN+rVV10": -0.88, "rev-vdW-DF2": -0.79, "optB88-vdW": -1.09, "HSE06-D3(BJ)": -0.92, "ωB97M-V": -0.89, "spread": "0.30 eV (34%)"}, "reaction_energy_with_the_by_product_in_the_gas_eV": {"r²SCAN+rVV10": -0.7, "rev-vdW-DF2": -0.66, "optB88-vdW": -0.7, "HSE06-D3(BJ)": -0.69, "ωB97M-V": -0.69, "spread": "0.04 eV (6%)"}, "desorption_barrier_of_the_by_product_eV": {"r²SCAN+rVV10": 0.43, "rev-vdW-DF2": 0.38, "optB88-vdW": 0.67, "HSE06-D3(BJ)": 0.51, "ωB97M-V": 0.5, "spread": "0.29 eV (67%)"}, "vibrations": "calculated", "log10_prefactor_per_second_at_250_C": 12.5}, "log10_rate_of_the_fastest_reaction_per_site_per_second": {"r²SCAN+rVV10": [4.3, 3.9, 3.0], "rev-vdW-DF2": [4.2, 3.3, 2.4], "optB88-vdW": [4.3, 4.3, 4.1], "HSE06-D3(BJ)": [4.3, 4.1, 3.4], "ωB97M-V": [4.3, 4.0, 3.1], "spread": [0.1, 1.0, 1.7]}, "other_reactions": [{"equation": "O–H* + SiH₃(NiPr₂) → O–SiH₂(NiPr₂)* + H₂", "r²SCAN+rVV10": {"top_eV": 0.51, "reaction_energy_with_the_by_product_in_the_gas_eV": -1.54, "the_same_with_the_product_settled_to_a_lower_form_which_the_rates_do_not_use_eV": -1.64}}]}}, "comparison": {"about": "These are calculated steps on ideal slabs, and no forecast of whether or where a film grows, even where the methods agree. A rule that we built on such steps called 22 of 50 published cases of selective deposition rightly (44%), where always saying “no selectivity” gets 25. What follows comes from the same states as the rates above. The precursor's uptake is how often an empty site gains it for at least a second. Where the bound molecule stays that long, every collision is assumed to count, less any that a calculated saddle before that state turns back. Otherwise it's the collisions times the chance of its likeliest reaction that leaves its central atom there. It has a range where a product can fall back or carry that atom off, or where the whole molecule, if it ignored its neighbours, would fill most sites but leaves within a second, as the further step that uses that state up takes a second or no time. Where r²SCAN+rVV10 has a by-product leave within that second, its calculated exit is the further step, and gives no range.", "log10_of_the_precursor's_uptake_on_Cu(111)_over_that_on_SiO₂": {"r²SCAN+rVV10": [0.0, 0.4, 1.2], "rev-vdW-DF2": [0.1, 1.0, 1.9], "optB88-vdW": [0.0, 0.0, 0.1], "spread": [0.1, 1.0, 1.8]}, "at_250_C": "By r²SCAN+rVV10, on Cu(111) the precursor is taken up by reacting (SiH₃(NiPr₂) → SiH₂(NiPr₂)* + H*), at about 10^4 s⁻¹. On Cu(111) DFT didn't search for a barrier on the way to that path's start, so the rate may be too high. On Cu(111) that holds only if the H that it loses doesn't return. On SiO₂ the precursor is taken up by reacting (O–H* + SiH₃(NiPr₂) → O–SiH₃* + HNiPr₂), at about 10^4 s⁻¹. Its calculated uptake is within tenfold on the two by r²SCAN+rVV10 and optB88-vdW, but at least tenfold faster on Cu(111) by rev-vdW-DF2. It's over 1 s⁻¹ on both by all 3 methods."}, "run_times": {"about": "Measured hours of all the calculations that this pair draws on, most of which other records share. A card is a GPU.", "programs": ["dft", "dft", "PET-MAD-S 1.6.0", "simple-dftd3 1.7"], "r²SCAN+rVV10": {"core_hours": 368.25}, "rev-vdW-DF2": {"core_hours": 26.96}, "optB88-vdW": {"core_hours": 28.17}, "HSE06-D3(BJ)": {"core_hours": 17.78}, "ωB97M-V": {"core_hours": 60.2, "card_hours": 0.01}, "searches, and other runs": {"core_hours": 107.61, "card_hours": 0.07}}}